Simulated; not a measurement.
{"formula": "Sr2Cu4Zn3Ga", "space_group": "P-4m2", "property": "relaxed structure and formation energy", "method": {"name": "r²SCAN", "program": "dft", "known_error": "On alloys and other crystals with few anions or none in our tests, it missed measured formation enthalpies by 0.05 eV per atom and volumes by 1.5% on average. Its competing phases and elements may have used any of our builds. Put on one zero, their energies agreed within 0.13 meV per atom in nine of ten, but about one magnetic run in fifty ended in another state."}, "notes": ["A learned potential took the relaxation's first steps, and DFT finished it. No distortion of lower symmetry was looked for, except any that an order of spins or orbitals brings, so the crystal may be unstable against one.", "The hull is built from a list of measured and predicted phases of these elements, in the same method. Most of those were relaxed by a learned potential and then loosely by DFT, which in a few left the potential's cell as it was.", "In our tests the cohesive energies of 22 transition metals missed by 0.4 eV per atom on average, and a compound carries its elements' errors in proportion.", "The states at the Fermi level are averaged over about 0.1 eV.", "A label such as Cu1 counts that element's sites, in the structure's order.", "The formation energy is relative to fcc Sr (ferromagnetic in r²SCAN, unlike the real metal; the moments lower that metal by about 8 meV per Sr atom), fcc Cu, hcp Zn and α-Ga.", "Our list of phases has no other structure of this formula, so none was compared."], "values": {"formation_energy_eV_per_atom": -0.172, "energy_above_hull_meV_per_atom": 65, "cohesive_energy_eV_per_atom": 2.81, "band_gap_eV": 0.0, "states_at_fermi_level_per_eV_per_atom": 0.43, "unenhanced_sommerfeld_coefficient_mJ_per_K2_per_mol_of_atoms": 1.02, "density_g_per_cm3": 6.18, "volume_Å3_per_atom": 18.7, "magnetic_order": "none", "dimensions_of_bonding": 3, "is_polar": false, "nearest_neighbours_Å": {"Cu–Zn": 2.47, "Cu–Ga": 2.5, "Sr–Cu": 3.23}, "neighbours": {"Sr": "8 Cu (4 at 3.23 and 4 at 3.35 Å), 7 Zn (2 at 3.32, 4 at 3.33 and 1 at 3.53 Å) and 2 Ga at 3.32 Å", "Cu1 and Cu2": "4 Zn at 2.47 Å, 4 Cu at 3.10 Å and 4 Sr at 3.23 Å", "Cu3": "3 Zn (2 at 2.50 and 1 at 2.53 Å), 2 Ga at 2.50 Å and 4 Sr at 3.35 Å", "Zn1": "4 Cu at 2.50 Å, 4 Ga at 3.10 Å and 4 Sr at 3.32 Å", "Zn2": "5 Cu (4 at 2.47 and 1 at 2.53 Å) and 5 Sr (4 at 3.33 and 1 at 3.53 Å)", "Ga": "4 Cu at 2.50 Å, 4 Zn at 3.10 Å and 4 Sr at 3.32 Å"}, "shortest_distances_of_other_pairs_Å": {"Zn–Zn": 3.85}, "lowest_mixture_of_other_formulas": [{"formula": "SrCu2Zn3", "space_group": "Cmcm", "share_of_atoms": 0.6, "formation_energy_eV_per_atom": -0.209, "structure_is_from": "Alexandria"}, {"formula": "SrCu2Ga", "space_group": "R-3m", "share_of_atoms": 0.4, "formation_energy_eV_per_atom": -0.279, "structure_is_from": "the Materials Project"}], "energy_above_that_mixture_meV_per_atom": 65}, "structure": {"cell": {"a": 4.378, "c": 9.755}, "sites": [["Sr", "2g", 0, 0.5, 0.2441], ["Cu", "1a", 0, 0, 0], ["Cu", "1b", 0.5, 0.5, 0], ["Cu", "2g", 0, 0.5, 0.6233], ["Zn", "1c", 0.5, 0.5, 0.5], ["Zn", "2g", 0, 0.5, 0.8823], ["Ga", "1d", 0, 0, 0.5]], "relaxed_in": "r²SCAN", "before_relaxation": {"source": "a calculated one from the Alexandria database", "space_group": "P-4m2", "cell": {"a": 4.422, "c": 9.92}, "sites": [["Sr", "2g", 0, 0.5, 0.2447], ["Cu", "1a", 0, 0, 0], ["Cu", "1b", 0.5, 0.5, 0], ["Cu", "2g", 0, 0.5, 0.6239], ["Zn", "1c", 0.5, 0.5, 0.5], ["Zn", "2g", 0, 0.5, 0.879], ["Ga", "1d", 0, 0, 0.5]]}}, "notes_on_the_results": {"notes": ["No lower state came from starting with parallel spins."]}, "run_times": {"relaxation_and_ground_state": ["The learned potential PET-MAD, first guess at the structure, which DFT may not use (10 atoms): 17 s on 4 vCPUs (AMD EPYC).", "r²SCAN single point, 5 runs (10 atoms): from 16 s (192 k-points, light settings) to 27 s (192 k-points, spin-polarised, light settings) on 4 vCPUs (AMD EPYC), summing to 1.8 min.", "r²SCAN relaxation (10 atoms, 196 k-points, 5 steps): 33 s on 4 vCPUs (AMD EPYC).", "r²SCAN single point with band energies (10 atoms, 256 k-points, bands at 126 k-points): 19 s on 16 vCPUs (AMD EPYC).", "Together these used 16 vCPU-minutes."]}}